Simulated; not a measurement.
{"formula": "SrAu6Zn", "space_group": "P4/mmm", "property": "plasma frequency and Fermi velocity", "method": {"name": "r²SCAN", "program": "The DFT code and BoltzTraP2 26.3.1", "known_error": "In our tests on 28 metals, its plasma frequencies missed the measured ones by 13% in the median and were mostly too high, most of all in the magnets Fe and FeSn, at 1.7 and 2.6 times the measured."}, "notes": ["BoltzTraP2 interpolated the bands from 765 irreducible k-points. The sums over the Fermi surface are at 300 K, without spin–orbit coupling. The plasma frequency is Drude's, unscreened. All electrons are taken to have one mean free path λ, which isn't calculated. Correlations that make electrons heavier are left out."], "values": {"plasma_frequency_eV": 5.24, "rms_fermi_velocity_1e5_m_per_s": 8.04, "resistivity_times_mean_free_path_1e-16_ohm_m2": 15.6, "lowest_plasma_frequency_eV": 5.21, "highest_plasma_frequency_eV": 5.26, "resistivity_times_mean_free_path_along_best_axis_1e-16_ohm_m2": 14.4, "resistivity_times_mean_free_path_along_worst_axis_1e-16_ohm_m2": 16.3}, "structure": {"cell": {"a": 4.095, "c": 9.914}, "sites": [["Sr", "1a", 0, 0, 0], ["Au", "2h", 0.5, 0.5, 0.1352], ["Au", "4i", 0, 0.5, 0.3344], ["Zn", "1b", 0, 0, 0.5]], "relaxed_in": "r²SCAN", "starting_structure": "a calculated one from the Alexandria database"}, "ground_state": {"method": "r²SCAN", "program": "dft", "energy_above_hull_meV_per_atom": 75, "magnetic_order": "none"}, "notes_on_the_results": {"notes": ["The plasma frequency is 5.26 eV in the ab plane and 5.21 along c, with a root mean square of 5.24. On their own k-mesh, these sums have 0.34 states per eV and atom at the Fermi level.", "The resistivity times λ is 16.3 × 10⁻¹⁶ Ω m² in the ab plane and 14.4 along c, with a harmonic mean of 15.6."]}, "run_times": {"this_property": ["r²SCAN single point with band energies, 2 runs (8 atoms, 256 k-points): 17 s (bands at 56 k-points) and 20 s (bands at 135 k-points) on 4 vCPUs.", "r²SCAN single point with band energies, 5 runs (8 atoms, 256 k-points): from 7 s (bands at 320 k-points) to 15 s (bands at 765 k-points) on 16 vCPUs (AMD EPYC), summing to 60 s.", "BoltzTraP2, band interpolation and Boltzmann transport, 4 runs (8 atoms, 8 bands): from 13 s (56 irreducible k-points) to 17 s (765 irreducible k-points) on 4 vCPUs (Intel Xeon), summing to 58 s.", "Together these used 22 vCPU-minutes."]}}